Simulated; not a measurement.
{"material": "amorphous B₅₀Si₅₀ oxynitride with 23% N", "family": "silicate glasses and oxynitrides", "design": {"base": "B", "second": "Si", "second_percent": 50, "third": null, "third_percent": 0, "fourth": null, "fourth_percent": 0, "nitrogen": 23}, "nominal_atomic_percent": {"B": 19.46, "N": 14.05, "O": 47.03, "Si": 19.46}, "method": "One cell of this glass, which learned potentials quenched from the melt and DFT then relaxed. One cell's values scatter about the glass's. Springs kept the hot anions from pairing. So fast a quench leaves more disorder than a real glass has, and the composition may really crystallise or unmix. VASP then calculated the cells in r²SCAN+rVV10 at one k-point, without spin. A cell counts as relaxed if no force is over 0.15 eV/Å. A learned potential proposes how the ions follow a strain or a field, and directions in which it slides are pinned. That can leave one cell's modulus a fifth too high. The moduli are Voigt's averages, an upper bound. Neighbours are counted within 1.32 times the cation's usual distance to its three nearest anions, and their means are over the cations. The mean bond length averages each kind of bond's median. The formation energy is from the elements' crystals and molecules, whose runs had their own cutoff and k-meshes, with no correction. The electrons' responses are plain r²SCAN's. The spectrum is of independent electrons on a finer mesh, with the empty bands raised by HSE06's shift. Tauc's line is fitted where α is 30,000 to 200,000 per cm, and no gap is given where it ends well below the cells' lowest transitions. The index is at 633 nm, from ε∞ in a finite field, with that spectrum's dispersion.", "check_against_measurements": {"summary": "Against measurements on dense films and bulk glasses of oxides and oxynitrides, this method's mean error, and its root-mean-square error in a change, were: density 1% low and 5% (45 cases); Young's modulus 18% low and 21% (29 cases); index 1% high and 3% (34 cases); dielectric constant κ 3% low and 37% (76 cases); Tauc gap 13% low and 23% (31 cases, and 1 with no value). Over amorphous materials of all sorts, they were 1% high and 2% for 50 bond lengths, and 1% high and 13% for 53 coordination numbers. No formation energy or thermal conductivity was compared.", "properties": {"density": {"bar": "met", "least_change_taken_as_resolved": "12%"}, "Young's modulus": {"bar": "missed, with an error in a change of 21% (23% among films), against a bar of 11% and 64% for predicting no change", "least_change_taken_as_resolved": "26%"}, "refractive index": {"bar": "missed, with an error in a change of 4.1% among films, against a bar of 3.5% and 19% for predicting no change", "least_change_taken_as_resolved": "7%"}, "dielectric constant κ": {"bar": "missed, with an error in a change of 37% (45% among films), against a bar of 15% and 90% for predicting no change", "least_change_taken_as_resolved": "57%"}, "Tauc gap": {"bar": "missed, with an error in a change of 23%, against a bar of 9% and 39% for predicting no change", "least_change_taken_as_resolved": "26%"}, "mean bond length": {"bar": "missed, with an error in a change of 2.7% among films, against a bar of 2% and 22% for predicting no change", "least_change_taken_as_resolved": "4%"}, "mean coordination number": {"bar": "missed, with an error in a change of 13% (15% among films), against a bar of 10% and 69% for predicting no change", "least_change_taken_as_resolved": "17%"}}}, "caution": "Some of these results are doubtful; see the notes after them.", "atoms_in_the_cell": {"B": 20, "N": 14, "O": 49, "Si": 20}, "density_g_per_cm3": 2.178, "youngs_modulus_gpa": 61.777, "mean_coordination": 3.425, "mean_bond_length_angstrom": 1.543, "formation_energy_ev_per_atom": -2.297, "bulk_modulus_gpa": 38.462, "shear_modulus_gpa": 25.066, "failures": [], "structure_from_the_learned_potential": {"cubic_cell_side_angstrom": 11.006, "positions_angstrom": {"B": [[0.457, 4.575, 4.391], [9.59, 8.733, 5.893], [7.434, 8.592, 4.581], [3.409, 8.519, 2.693], [10.03, 7.139, 7.471], [5.989, 10.557, 4.262], [9.57, 10.964, 6.226], [1.239, 0.03, 1.113], [0.759, 3.566, 10.222], [3.8, 6.697, 1.544], [4.263, 10.124, 7.542], [5.029, 4.476, 6.831], [1.635, 1.211, 10.7], [0.841, 9.884, 6.835], [5.219, 8.78, 9.46], [9.683, 3.928, 0.262], [1.673, 9.821, 3.114], [4.037, 1.012, 3.773], [10.441, 10.966, 10.124], [8.178, 10.769, 1.853]], "N": [[5.085, 9.882, 10.448], [4.855, 5.787, 7.529], [10.248, 7.086, 8.716], [4.344, 8.923, 8.225], [4.04, 0.219, 6.935], [9.618, 7.289, 6.162], [0.903, 10.524, 2.375], [2.65, 6.869, 9.21], [1.518, 4.747, 10.529], [1.746, 2.475, 10.068], [10.448, 9.744, 6.412], [2.605, 0.479, 0.554], [0.421, 0.475, 0.019], [5.983, 7.548, 9.627]], "O": [[5.372, 1.237, 0.485], [10.512, 9.668, 9.672], [0.239, 5.433, 3.34], [7.46, 7.229, 4.497], [2.334, 2.46, 6.683], [7.511, 10.782, 0.663], [9.514, 0.819, 9.634], [4.851, 6.367, 0.772], [8.136, 2.641, 8.276], [1.382, 0.071, 6.469], [8.766, 9.591, 2.224], [3.934, 7.28, 2.799], [10.137, 4.982, 1.0], [2.553, 6.552, 1.063], [4.181, 4.129, 5.815], [6.917, 0.509, 9.27], [6.362, 9.25, 4.098], [1.589, 8.932, 7.541], [3.58, 9.225, 1.542], [2.242, 5.02, 7.284], [7.075, 7.243, 7.042], [6.951, 7.89, 1.339], [8.068, 2.699, 4.585], [4.749, 10.842, 3.813], [9.54, 0.611, 5.035], [9.012, 8.072, 10.94], [7.193, 5.565, 0.265], [10.408, 3.949, 5.026], [8.247, 0.853, 2.669], [2.49, 9.335, 10.069], [4.367, 1.985, 2.895], [5.907, 3.536, 7.282], [6.35, 3.39, 10.017], [8.471, 9.227, 5.229], [9.45, 7.154, 2.345], [6.13, 3.464, 1.631], [8.703, 4.817, 3.226], [1.731, 4.332, 4.788], [6.815, 0.486, 4.804], [10.429, 3.405, 10.264], [2.522, 9.001, 3.686], [3.815, 4.332, 9.329], [8.708, 0.309, 7.228], [3.717, 3.34, 0.785], [2.966, 1.156, 4.593], [7.312, 5.277, 8.594], [0.55, 7.47, 10.925], [8.49, 3.334, 0.511], [8.092, 5.008, 5.797]], "Si": [[8.202, 1.132, 4.272], [1.745, 6.42, 10.662], [2.892, 3.688, 10.476], [6.266, 6.49, 8.234], [10.348, 8.09, 10.034], [2.727, 0.957, 6.202], [2.677, 8.502, 8.693], [7.017, 3.961, 0.385], [4.88, 2.442, 1.451], [6.937, 3.692, 8.529], [3.35, 5.567, 8.347], [9.884, 5.614, 2.459], [8.312, 1.057, 8.604], [6.279, 6.896, 0.255], [3.472, 10.074, 0.152], [8.822, 4.09, 4.663], [6.252, 0.122, 10.714], [2.582, 3.949, 6.101], [8.553, 8.17, 1.466], [8.024, 6.61, 5.884]]}}, "structure_relaxed_by_dft": {"cubic_cell_side_angstrom": 11.026, "positions_angstrom": {"B": [[0.439, 4.593, 4.411], [9.606, 8.736, 5.909], [7.455, 8.613, 4.576], [3.451, 8.54, 2.695], [10.044, 7.143, 7.478], [6.005, 10.582, 4.276], [9.592, 10.97, 6.247], [1.245, 11.008, 1.084], [0.769, 3.582, 10.239], [3.821, 6.714, 1.534], [4.262, 10.164, 7.589], [5.028, 4.482, 6.845], [1.648, 1.219, 10.714], [0.835, 9.899, 6.866], [5.24, 8.804, 9.474], [9.7, 3.94, 0.246], [1.679, 9.795, 3.089], [4.042, 1.025, 3.791], [10.468, 11.001, 10.135], [8.186, 10.783, 1.873]], "N": [[5.118, 9.909, 10.461], [4.862, 5.798, 7.54], [10.253, 7.114, 8.726], [4.356, 8.941, 8.247], [4.017, 0.242, 6.993], [9.628, 7.291, 6.167], [0.907, 10.467, 2.322], [2.665, 6.884, 9.233], [1.534, 4.761, 10.562], [1.755, 2.484, 10.084], [10.466, 9.748, 6.43], [2.619, 0.478, 0.543], [0.431, 0.473, 0.008], [6.005, 7.566, 9.641]], "O": [[5.394, 1.237, 0.496], [10.508, 9.694, 9.697], [0.222, 5.441, 3.347], [7.47, 7.246, 4.501], [2.306, 2.467, 6.704], [7.54, 10.815, 0.673], [9.558, 0.845, 9.624], [4.861, 6.368, 0.747], [8.149, 2.641, 8.274], [1.368, 0.072, 6.492], [8.77, 9.596, 2.231], [3.981, 7.299, 2.785], [10.15, 4.985, 1.001], [2.566, 6.599, 1.057], [4.162, 4.122, 5.846], [6.954, 0.51, 9.3], [6.383, 9.277, 4.092], [1.597, 8.968, 7.59], [3.634, 9.27, 1.559], [2.235, 5.029, 7.311], [7.084, 7.258, 7.056], [6.957, 7.902, 1.331], [8.075, 2.703, 4.603], [4.771, 10.884, 3.823], [9.555, 0.621, 5.064], [9.028, 8.087, 10.959], [7.21, 5.569, 0.259], [10.402, 3.984, 5.052], [8.244, 0.838, 2.705], [2.523, 9.335, 10.112], [4.36, 1.995, 2.898], [5.914, 3.542, 7.292], [6.364, 3.391, 10.026], [8.5, 9.24, 5.222], [9.448, 7.156, 2.341], [6.145, 3.465, 1.628], [8.709, 4.815, 3.225], [1.712, 4.35, 4.819], [6.826, 0.482, 4.848], [10.453, 3.433, 10.259], [2.542, 9.0, 3.679], [3.823, 4.347, 9.341], [8.715, 0.28, 7.246], [3.733, 3.338, 0.767], [2.975, 1.151, 4.623], [7.321, 5.282, 8.601], [0.549, 7.493, 10.923], [8.506, 3.339, 0.492], [8.078, 5.026, 5.8]], "Si": [[8.209, 1.133, 4.308], [1.748, 6.44, 10.683], [2.9, 3.693, 10.484], [6.273, 6.501, 8.249], [10.357, 8.113, 10.042], [2.712, 0.963, 6.233], [2.695, 8.518, 8.72], [7.029, 3.962, 0.379], [4.888, 2.447, 1.455], [6.95, 3.693, 8.535], [3.356, 5.585, 8.358], [9.892, 5.619, 2.459], [8.339, 1.057, 8.611], [6.294, 6.902, 0.242], [3.506, 10.104, 0.157], [8.816, 4.103, 4.674], [6.28, 0.126, 10.742], [2.562, 3.957, 6.128], [8.562, 8.179, 1.462], [8.031, 6.63, 5.892]]}}, "notes_on_the_results": {"known_limit": "Over the 6 cells of amorphous B₅₀Si₅₀ oxynitride with 23% N, 10 of the 116 B atoms have only two neighbours. The learned potential's fast quench often leaves such atoms, so boron's coordination here, and the properties that depend on it, needn't be a real glass's."}, "run_times": ["melt and quench on the learned potential PET-MAD-S 1.6 (with VASP's single points, to correct its pressure), 6 runs (98 to 103 atoms): 5,808 to 8,683 s each on 4 vCPUs (AMD EPYC).", "r²SCAN+rVV10 relaxation in VASP, 6 runs (98 to 103 atoms): 261 to 765 s each on 16 vCPUs (AMD EPYC, Intel Xeon).", "r²SCAN response to a field in VASP, 4 runs (98 to 100 atoms): 813 to 1,705 s each on 16 vCPUs (AMD EPYC).", "r²SCAN response to a field in VASP (again, by damped steps, as the Born charges had missed their sum rule), 2 runs (98 to 100 atoms): 809 to 1,367 s each on 16 vCPUs (AMD EPYC, Intel Xeon).", "r²SCAN+rVV10 force constants in VASP, 4 runs (98 to 100 atoms): 458 to 718 s each on 16 vCPUs (AMD EPYC, Intel Xeon).", "r²SCAN+rVV10 elastic constants in VASP, 6 runs (98 to 103 atoms): 692 to 1,135 s each on 16 vCPUs (AMD EPYC, Intel Xeon).", "HSE06 levels in VASP, 4 runs (98 to 100 atoms): 89 to 145 s each on 16 vCPUs (AMD EPYC).", "r²SCAN optical spectrum in VASP, 4 runs (98 to 100 atoms): 376 to 505 s each on 16 vCPUs (AMD EPYC, Intel Xeon)."]}